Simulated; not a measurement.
{"formula": "VPt", "space_group": "Pmma", "property": "altermagnetism and spin splitting", "method": {"name": "r²SCAN", "program": "dft", "known_error": "Its classing of a given order agreed with a second analysis for all 137 antiferromagnets in our tests, so it is as sure as the calculated order and structure."}, "notes": ["In the calculated order, spins are opposed in all of the V–V pairs at 2.70 Å and in none at 2.77 Å. The real crystal's pattern can be another.", "The values leave out spin–orbit coupling.", "The remaining notes are on the crystal's structure and ground state.", "r²SCAN can give a metal moments that are too large, or that the real one lacks, and can choose the wrong order."], "structure": {"cell": {"a": 4.455, "b": 2.699, "c": 4.77}, "sites": [["V", "2e", 0.25, 0, 0.1724], ["Pt", "2f", 0.25, 0.5, 0.6766]], "relaxed_in": "r²SCAN", "starting_structure": "a calculated one from the Materials Project"}, "values": {"is_altermagnet": false, "largest_spin_moment_within_a_sphere_μB": 1.39}, "ground_state": {"method": "r²SCAN", "program": "dft", "energy_above_hull_meV_per_atom": 0, "magnetic_order": "antiferromagnetic"}, "notes_on_the_results": {"notes": ["It isn't an altermagnet, since a translation takes one spin's atoms to the other's, which makes the two spins' bands the same at every k-point. None of the orders that were searched is one."]}}